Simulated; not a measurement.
{"formula": "Ca2Ga2O5", "space_group": "Ima2", "property": "vacancy", "of": {"defect": "Ca vacancy", "charge": 0}, "method": {"name": "r²SCAN supercell, relaxed in a fixed cell", "program": "dft", "known_error": "In 25 pure metals the vacancy's energy was 0.3 eV from the measured one on average and up to 1.1 eV off, and five vacancies other than O's in compounds with a gap were 0.2 to 1.1 eV too low; no alloy or metallic compound was checked, and of magnetic compounds only two oxides, whose O vacancies were 0.3 and 0.9 eV too high."}, "notes": ["It is in a supercell of 90 atoms that repeats every 11.2 Å.", "In the compound the chemical potential of Ca is at most its element's, and wherever it is lower, the vacancy costs less by as much.", "Only the neutral defect was calculated, though in a crystal with a gap a charged one may cost less.", "The remaining notes are on the crystal's structure and ground state.", "The gap in r²SCAN is typically 20 to 30% too narrow, by our tests."], "caution": "Some of these results are doubtful; see the notes after them.", "structure": {"cell": {"a": 14.58, "b": 5.571, "c": 5.352}, "sites": [["Ca", "8c", 0.1071, 0.0276, 0], ["Ga", "4a", 0, 0, 0.4883], ["Ga", "4b", 0.25, 0.5707, 0.0353], ["O", "4b", 0.25, 0.6237, 0.3853], ["O", "8c", 0.0142, 0.7457, 0.24], ["O", "8c", 0.1411, 0.0701, 0.4578]], "relaxed_in": "r²SCAN", "starting_structure": "a calculated one from the Materials Project"}, "values": {"formation_energy_with_its_atom_put_in_its_element_eV": 8.7, "the_same_with_no_atom_moved_eV": 10.24, "element_as": "fcc Ca (space group Fm-3m)", "change_of_net_moment_muB": null}, "ground_state": {"method": "r²SCAN", "program": "dft", "energy_above_hull_meV_per_atom": 9, "magnetic_order": "none"}, "notes_on_the_results": {"notes": ["Relaxing moves the nearest atoms: 7 O by 0.06 to 0.36 Å outwards. The only distance that shortens by 0.4 Å or more, to under 3.6 Å, is Ca–O, from 2.95 to 2.54 Å.", "It has no moment. A state with 1.8 μB lies 0.06 eV lower in this cell. It was set aside, since it lies higher once each has its estimated correction for band filling. That estimate is rough for such a vacancy, so its moment is unsure. The crystal's gap in r²SCAN is 3.00 eV, and the vacancy leaves 2.0 holes in the valence band or near it. Electrons or holes crowd the band of so small a cell, and an estimate of that, 0.64 eV, has been taken off the energy. Even so, the vacancy's energy can lie 0.5 eV from a lone one's.", "Many real oxides, nitrides and halides trap a hole on one or two anions beside a cation's vacancy, and a functional without exact exchange tends to spread it. So such a vacancy's empty levels may lie much deeper in the gap, and nothing here shows that it is a shallow acceptor.", "A learned potential (PET-OMat) gave DFT its first guess, and found no other low minimum by pushing the atoms around this vacancy. From the undistorted crystal, DFT reached the same energy. Four further starting structures for DFT had a new bond between two of the vacancy's anions. Those gave no clearly lower form. Also relaxed: the same site from a starting structure with bonded anions, 0.92 eV higher (its largest move is O's 1.23 Å and its shortest new contact is O–O at 1.53 Å); the same site from a starting structure with bonded anions, 1.14 eV higher (its largest move is O's 1.12 Å and its shortest new contact is O–O at 1.53 Å); the same site from a starting structure with bonded anions, 1.42 eV higher (its largest move is O's 1.83 Å and its shortest new contact is O–O at 1.48 Å); the same site from a starting structure with bonded anions, 2.06 eV higher."]}, "run_times": {"this_property": ["The learned potential PET-OMat, relaxations of a supercell with a vacancy (89 atoms, 1 defect position): 63 s on 16 vCPUs (AMD EPYC).", "r²SCAN relaxation in a fixed cell, 9 runs (8 k-points): from 33 s (89 atoms, 5 steps) to 3.3 min (89 atoms, 13 steps) on 16 vCPUs, summing to 13 min.", "r²SCAN single point, 14 runs (89 atoms): from 37 s (8 k-points) to 69 s (8 k-points, spin-polarised) on 16 vCPUs (AMD EPYC), summing to 14 min.", "r²SCAN single point, 2 runs (18 atoms): 18 s (40 k-points) and 22 s (80 k-points) on 4 vCPUs (AMD EPYC).", "Together these used 7.7 vCPU-hours.", "Its runs, timed or not, include those on the perfect crystal, but not any shared ones behind its element's energy."]}}